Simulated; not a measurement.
{"fragment": "HI", "formula": "HI", "face": "NiAl(110)", "about": "Part of a network of reactions for the thermal atomic layer deposition of NiAl on itself. The slab was cut from the crystal at rev-vdW-DF2's lattice (a = 2.881 Å), and is 6.2 Å thick, with its lowest 50% of atoms held and Al and Ni outermost. In rev-vdW-DF2 it had the lowest surface energy of 8 endings of 5 low-index faces that aren't polar, each in its smallest cell, at chemical potentials midway between those of the film's equilibria with its two neighbouring solids. In rev-vdW-DF2's tests of this slab with Cl, CO and an adatom, a finer k-mesh than the energies' moved an energy of adsorption by up to 0.02 eV (1.2%), a wider cell (where the site was the same) by 0.01 eV (1.1%), and more held layers by 0.04 eV (2.9%), where the percentages are of those energies' mean size.", "method": "Plane-wave PAW DFT. rev-vdW-DF2 made the structures and vibrations, from starts that learned potentials proposed, and r²SCAN+rVV10, optB88-vdW and RPBE are single points on those structures. optB88-vdW is close kin to rev-vdW-DF2, so their agreement shows little, and RPBE has no dispersion, so it binds large fragments too weakly. A star marks what is adsorbed. Each fragment is alone in its cell on a clean face, where a film that grows is crowded and rough. Energies are electronic, with no zero-point energy unless they say so. The slab is Al32Ni32, with its lowest 32 atoms held, in a cell of 0.94 nm² by 25 Å, with a dipole correction. Its k-mesh is 2×2 shifted for structures and 3×3 for energies, which are extrapolated from a Gaussian smearing of 0.2 eV. Each energy had a search for lower electronic states. rev-vdW-DF2's also tested for a magnet, and the other methods have spin only where it found one. Free molecules and solids were relaxed in rev-vdW-DF2 too, in cells and meshes of their own, and each method has one cutoff for them and the slab. Atoms count as bonded within 1.22 times the sum of their covalent radii plus 0.1 Å, and hollows of different stacking aren't told apart. Wavenumbers are with the slab held still, so by the reduced mass the stretch of a bond to one of its atoms is too low, by up to about half where that atom is much the lighter.", "search": "The learned potential PET-MAD relaxed 32 starts, which were made by docking it at random sites. It then tried 16 changes to the lowest. Another learned potential relaxed 48 more starts. DFT relaxed 5 of the proposed structures.", "known_errors": ["Against 9 binding energies of H, O and small molecules on Ru, Rh and Ir, derived from measurements, the mean absolute error was 0.33 eV (29% of the mean size) in rev-vdW-DF2, 0.49 (43%) in r²SCAN+rVV10, 0.33 (29%) in optB88-vdW and 0.29 (25%) in RPBE. In rev-vdW-DF2, all of them were too strong. RPBE's error is mostly that of NH₃ and two alkanes, which it binds too weakly or not at all. In rev-vdW-DF2, 7 differences between them of over 0.2 eV (0.61 on average) were 25% off, and 100% had the right sign. So rev-vdW-DF2 missed our pass mark (0.2 eV and 25%, with differences under 50% off and 85% right in sign). Trends between faces are barely tested. No measured case had a halogen, a precursor or a large ligand, or was on Mo or a compound.", "A random 75 early fragments were searched again, about three times as hard and from another seed. In rev-vdW-DF2 that found a state over 0.1 eV lower (3% of a mean formation energy) in 6 of them, by at most 0.8 eV. The larger ones among them had had about 50 to 65 starts on PET-MAD, where later ones have 112."], "first_starts_that_became_something_else_on_PET-MAD": {"H* + I*": 17}, "adsorption_energy_eV": {"reaction": "HI(g) → HI*", "rev-vdW-DF2": -0.36, "r²SCAN+rVV10": -0.37, "optB88-vdW": -0.4, "RPBE": 0.03, "range": "0.43 eV, 148% of their mean size (0.04 eV without RPBE)", "signs": "too near zero to tell"}, "desorption": {"about": "Whole, by detailed balance with an ideal gas, assuming that every collision sticks with no barrier, on 15 sites a nm². It may react sooner. The adsorbate's atoms vibrate harmonically on a rigid slab, with imaginary modes and those under 50 cm⁻¹ raised to that, which understates the entropy of what is loosely bound.", "°C": [200, 300, 400], "rev-vdW-DF2_zero_point_change_on_adsorbing_eV": -0.04, "free_energy_of_adsorption_at_10_Pa_eV": {"rev-vdW-DF2": [0.59, 0.8, 0.99], "r²SCAN+rVV10": [0.58, 0.78, 0.98], "optB88-vdW": [0.56, 0.76, 0.96]}, "log10_rate_constant_per_s": {"rev-vdW-DF2": [10.2, 10.8, 11.2], "r²SCAN+rVV10": [10.1, 10.7, 11.1], "optB88-vdW": [9.8, 10.5, 10.9], "range": [0.4, 0.3, 0.3]}, "unbound_at_this_structure_or_too_weakly_bound_for_a_rate_in": ["RPBE"]}, "in_rev-vdW-DF2": {"bonded": "H to 1 Ni", "bonds_to_the_slab_Å": {"H2–Ni(s)": [1.78]}, "own_bonds_Å": {"I1–H2": 1.77}, "bader_charge_e": -0.19, "bader_charges_e": {"I1": -0.13, "H2": -0.06}, "work_function_eV": {"clean": 4.89, "with_it": 5.28}, "d_band_centre_of_the_bonded_atoms_when_clean_eV": -1.53, "largest_move_of_a_slab_atom_Å": 0.04, "wavenumbers_cm-1": "8i 4 67 111 180 1174", "poses_and_their_eV_above_it_on_the_structures_mesh": [["H to 1 Ni", 0.0], ["no bond to the slab", 0.08]], "structure_Å": "I1 0.00 0.00 3.42; H2 0.08 0.04 1.65; Ni(s) 0.08 0.01 -0.14"}, "doubts": ["Some of these results are doubtful; see the notes after them."], "notes_on_the_results": {"doubts": ["In DFT 1 of its 5 starts didn't stay whole, and the lowest of those became H* + I*, so this minimum may be a high and short-lived one, whose energy is no guide to how strongly the face binds it."]}, "run_times": ["a search for a fragment's poses with the learned potential PET-MAD (66 atoms): 133 s on 16 vCPUs (AMD EPYC).", "relaxations with a learned potential, and not DFT (66 atoms): 7 s on one shared H100.", "rev-vdW-DF2 relaxation of a slab, 6 runs (64 to 66 atoms): 23 to 122 s each on 16 vCPUs (AMD EPYC).", "rev-vdW-DF2 single point on a slab, with a search for lower electronic states, 3 runs (64 to 66 atoms): 12 to 230 s each on 16 vCPUs (AMD EPYC).", "r²SCAN+rVV10 single point on a slab, with a search for lower electronic states, 2 runs (64 to 66 atoms): 68 to 89 s each on 16 vCPUs (AMD EPYC).", "optB88-vdW single point on a slab, with a search for lower electronic states, 2 runs (64 to 66 atoms): 25 to 41 s each on 16 vCPUs (AMD EPYC).", "RPBE single point on a slab, with a search for lower electronic states, 2 runs (64 to 66 atoms): 17 to 29 s each on 16 vCPUs (AMD EPYC).", "rev-vdW-DF2 force constants of an adsorbate by finite differences in the DFT code (66 atoms): 149 s on 16 vCPUs (AMD EPYC)."]}